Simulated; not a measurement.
{"material": "amorphous SiO₂/largely crystalline HfO₂ with an oxide layer of 75% Li and 25% W", "family": "dipole layers between amorphous silica and largely crystalline hafnia", "design": {"dopant": "Li", "codopant": "W", "share": 25}, "added_cations_1e14_per_cm2": {"Li": 5.44, "W": 1.81}, "method": "Learned potentials made this structure. NEP89 quenched the two films, and PET-MAD relaxed them, and then, with every mass set to 25 u, melted the middle of the stack at 5000 K, held it at 3200 K for 4.5 ps, cooled it to 1400 K in 9 ps and then to 100 K, and relaxed it. r²SCAN at 500 eV (PAW, Γ point, dipole correction) then relaxed it for up to 12 steps, towards 0.12 eV/Å. Atoms tagged 0 stayed where the potentials put them, and those tagged 2 moved as one body. The undoped stacks' and crystalline oxides' values were calculated beforehand in the DFT code, with the same PAW files. A threshold shift is the vacuum step of a blank, which is the same stack with a layer of HfO₂, less this stack's.", "check_against_measurements": "This method missed its check: for six elements, differences between mean shifts were 0.32 V off, where 0.25 was allowed and predicting no change gives 0.44. That supports a large change's direction, and not its size. The other quantities are unchecked. No measured shift was compared for Li. No measured shift was compared for W.", "limits": "There is no silicon channel, gate metal or fixed charge, and the layer was put at the interface by hand. The potentials have no explicit long-range electrostatics. PET-MAD's energies favour large dipoles more than r²SCAN's do, so it probably exaggerates differences between layers. The slab's free faces can set its gap. The melt's height is fixed by an assumed volume for each oxide, which the added thickness mostly repeats.", "note": "This is one small glass. Its step scatters from glass to glass by 0.6 to 1.2 V, depending on the layer, so only the mean of many is a prediction. A state's shares are as the DFT code divides it among the atoms, and another division would give other shares.", "zero_of_the_shifts": "The blank only adds HfO₂ to HfO₂, which should shift nothing, yet its vacuum step lies 0.26 ± 0.05 V from that of the stack with no layer, for an unknown cause. So the zero of these shifts is unsure by about that much, and those from the blank were mostly more negative than the measured ones.", "threshold_shift_of_all_cells_V": {"mean": -0.741, "standard_error": 0.079, "cells": 127, "mean_from_the_stack_with_no_layer": -0.474}, "r2SCAN": {"vacuum_step_hafnia_less_silica_eV": -1.419, "slab_gap_eV": 2.264, "highest_filled_state_shares": {"O": 0.93, "Si": 0.05, "Hf": 0.0, "Li": 0.02, "W": 0.0}, "lowest_empty_state_shares": {"O": 0.37, "Si": 0.0, "Hf": 0.06, "Li": 0.0, "W": 0.56}, "threshold_shift_V": 0.872, "largest_force_left_eV_per_angstrom": 0.112, "dopants": {"Li": {"effective_coordination_number": 2.99, "oxygen_bond_angstrom": 1.951, "share_of_its_oxygens_on_Si": 0.71, "share_of_its_oxygens_on_Hf": 0.47}, "W": {"effective_coordination_number": 5.02, "oxygen_bond_angstrom": 1.871, "share_of_its_oxygens_on_Si": 0.09, "share_of_its_oxygens_on_Hf": 0.82}}, "Si_O_Si_bridges": 42, "oxygens_on_one_Si": 12, "O_O_bonds": 0}, "structure_from_the_learned_potentials": {"cell_angstrom": [10.5, 10.5, 28.0], "elements": "O O Si Si O O O O O Si O O O Si Si Si O O Si O Si O O Si O Si O Si O O O O O O O Si Si O Si O Si Si Si O O O Si Si O Si O O O O Si O O Si O O O O O O Si O O O O O Si O Hf O O O O Hf Hf Hf O O O O O Hf O Hf O Hf O O O O Hf Hf O O Hf O O O Hf Hf Hf O O O O Hf O O Hf O O Hf Hf O O O O O O O O Hf O Hf O O O O Hf O O O Hf Hf O Hf O O Hf O Li O O Li O W O Li O O O W O Li Li Li O", "tags": "01011100010100111110101100111011011000000010000101000001101110110101001122121222111121212111222212121112122211222112112212211112111212212221121211111111111111111", "positions_angstrom": [[4.548, 9.423, 6.248], [9.832, 3.555, 9.286], [1.286, 8.733, 8.857], [0.761, 2.761, 9.62], [2.01, 0.182, 12.334], [4.06, 0.441, 14.023], [8.358, 1.677, 8.419], [8.595, 7.397, 7.712], [8.01, 4.345, 7.524], [4.152, 6.181, 10.289], [7.079, 8.586, 5.759], [1.815, 3.89, 9.816], [4.397, 6.359, 8.635], [4.321, 5.8, 7.139], [4.756, 6.763, 13.008], [2.461, 0.648, 13.813], [8.918, 8.804, 9.921], [8.736, 5.176, 12.785], [9.384, 6.272, 11.8], [0.946, 1.65, 8.401], [9.321, 7.436, 9.162], [2.76, 8.645, 8.17], [5.995, 1.41, 9.672], [2.153, 3.514, 14.284], [8.089, 6.135, 5.533], [7.242, 4.876, 6.179], [8.95, 7.75, 12.297], [4.307, 1.369, 9.641], [5.578, 5.634, 13.839], [6.336, 0.711, 5.277], [5.098, 7.019, 11.387], [2.648, 6.865, 10.657], [6.229, 2.314, 7.316], [3.088, 3.708, 13.0], [0.805, 4.36, 14.403], [0.662, 1.818, 6.79], [0.393, 9.435, 6.183], [3.767, 2.085, 8.25], [6.037, 2.273, 5.718], [2.039, 2.406, 6.214], [8.977, 3.139, 7.988], [6.831, 1.205, 8.317], [0.718, 0.202, 11.316], [0.237, 0.528, 5.884], [6.647, 10.227, 7.696], [4.456, 2.57, 5.578], [3.451, 2.866, 6.833], [8.62, 9.179, 11.529], [1.895, 8.942, 5.741], [1.906, 6.835, 12.191], [9.952, 2.892, 6.705], [6.951, 3.549, 5.207], [3.434, 4.455, 7.115], [9.718, 8.455, 5.59], [8.378, 7.651, 6.125], [3.824, 2.175, 10.959], [4.097, 10.322, 9.904], [3.227, 8.516, 6.596], [0.516, 1.714, 10.866], [0.537, 6.013, 11.824], [4.933, 8.163, 13.791], [3.613, 6.975, 6.268], [5.602, 3.048, 12.742], [4.389, 4.682, 10.846], [6.135, 9.835, 6.198], [8.999, 6.202, 10.192], [0.512, 7.299, 9.034], [9.878, 10.148, 11.993], [0.296, 9.447, 7.796], [5.799, 5.492, 6.573], [4.283, 3.408, 11.901], [1.302, 9.595, 10.228], [1.484, 0.165, 21.264], [5.319, 8.92, 20.784], [7.595, 4.126, 15.151], [0.116, 0.169, 22.736], [3.052, 3.64, 15.719], [9.321, 1.915, 22.364], [1.484, 7.165, 21.262], [9.321, 8.914, 22.366], [9.94, 6.899, 14.963], [7.081, 0.503, 15.197], [9.364, 7.045, 18.572], [9.513, 9.678, 15.58], [5.364, 7.168, 22.742], [5.538, 4.616, 15.609], [8.176, 0.165, 22.792], [5.322, 5.622, 18.63], [2.596, 1.915, 20.98], [10.404, 5.363, 18.604], [4.075, 7.295, 18.802], [8.583, 1.745, 17.059], [0.117, 7.168, 22.737], [8.176, 3.666, 22.791], [4.069, 8.914, 22.367], [6.733, 7.166, 21.268], [1.688, 1.97, 14.234], [0.069, 5.421, 20.779], [3.9, 9.146, 15.123], [7.844, 1.916, 20.98], [6.549, 7.196, 19.166], [0.97, 2.239, 17.104], [7.868, 3.686, 17.328], [1.484, 3.666, 21.263], [2.637, 7.039, 17.419], [8.176, 7.164, 22.793], [5.365, 0.167, 22.741], [7.845, 5.416, 20.979], [1.994, 10.06, 14.951], [5.191, 2.157, 18.588], [7.847, 8.915, 20.98], [5.365, 3.667, 22.743], [4.068, 5.415, 22.369], [9.504, 4.821, 16.797], [1.335, 3.538, 19.145], [4.069, 1.914, 22.369], [5.54, 8.86, 18.587], [2.606, 7.604, 15.423], [0.07, 8.92, 20.78], [5.318, 5.42, 20.785], [1.358, 7.083, 19.143], [0.116, 3.667, 22.735], [2.924, 3.666, 22.791], [9.209, 10.332, 18.346], [1.141, 0.177, 19.127], [10.214, 1.668, 18.659], [6.518, 3.69, 19.115], [6.734, 0.164, 21.269], [4.151, 9.251, 17.094], [9.264, 3.55, 18.887], [6.013, 0.311, 19.008], [2.924, 0.165, 22.791], [0.688, 8.384, 14.968], [0.069, 1.92, 20.778], [2.598, 8.916, 20.976], [5.851, 2.854, 16.782], [9.32, 5.415, 22.365], [6.732, 3.666, 21.268], [5.318, 1.921, 20.785], [9.48, 5.042, 14.759], [1.077, 8.54, 17.078], [2.923, 7.165, 22.79], [10.401, 8.706, 18.707], [2.596, 5.416, 20.978], [1.071, 5.518, 9.856], [7.214, 9.81, 11.76], [6.674, 5.37, 17.126], [3.09, 9.519, 11.089], [1.397, 8.119, 13.02], [8.144, 10.436, 16.452], [1.675, 5.213, 17.357], [6.958, 4.318, 13.01], [4.312, 5.829, 16.741], [7.06, 9.153, 17.157], [3.178, 6.286, 13.041], [2.384, 3.333, 17.552], [3.894, 3.929, 18.608], [5.925, 1.202, 13.425], [2.366, 0.038, 17.653], [5.884, 9.954, 10.551], [3.36, 1.706, 17.787]]}, "structure_after_r2SCAN": {"cell_angstrom": [10.5, 10.5, 28.0], "elements": "O O Si Si O O O O O Si O O O Si Si Si O O Si O Si O O Si O Si O Si O O O O O O O Si Si O Si O Si Si Si O O O Si Si O Si O O O O Si O O Si O O O O O O Si O O O O O Si O Hf O O O O Hf Hf Hf O O O O O Hf O Hf O Hf O O O O Hf Hf O O Hf O O O Hf Hf Hf O O O O Hf O O Hf O O Hf Hf O O O O O O O O Hf O Hf O O O O Hf O O O Hf Hf O Hf O O Hf O Li O O Li O W O Li O O O W O Li Li Li O", "tags": "01011100010100111110101100111011011000000010000101000001101110110101001122121222111121212111222212121112122211222112112212211112111212212221121211111111111111111", "positions_angstrom": [[4.548, 9.423, 6.248], [9.848, 3.576, 9.27], [1.286, 8.733, 8.857], [0.765, 2.768, 9.604], [2.001, 0.177, 12.232], [3.891, 0.625, 13.988], [8.358, 1.677, 8.419], [8.595, 7.397, 7.712], [8.01, 4.345, 7.524], [4.149, 6.208, 10.241], [7.079, 8.586, 5.759], [1.857, 3.861, 9.794], [4.397, 6.359, 8.635], [4.321, 5.8, 7.139], [4.777, 6.921, 12.858], [2.297, 0.711, 13.718], [8.956, 8.846, 9.868], [8.635, 5.167, 12.552], [9.385, 6.275, 11.675], [0.946, 1.65, 8.401], [9.334, 7.468, 9.128], [2.76, 8.645, 8.17], [6.004, 1.415, 9.669], [1.861, 3.497, 14.023], [8.089, 6.135, 5.533], [7.242, 4.876, 6.179], [9.004, 7.753, 12.212], [4.327, 1.39, 9.644], [5.685, 5.86, 13.655], [6.336, 0.711, 5.277], [5.085, 7.14, 11.23], [2.619, 6.81, 10.541], [6.229, 2.314, 7.316], [2.697, 3.8, 12.697], [0.568, 4.381, 14.201], [0.662, 1.818, 6.79], [0.393, 9.435, 6.183], [3.767, 2.085, 8.25], [6.037, 2.273, 5.718], [2.039, 2.406, 6.214], [8.977, 3.139, 7.988], [6.831, 1.205, 8.317], [0.684, 0.214, 11.262], [0.237, 0.528, 5.884], [6.647, 10.227, 7.696], [4.456, 2.57, 5.578], [3.451, 2.866, 6.833], [8.622, 9.18, 11.468], [1.895, 8.942, 5.741], [1.907, 6.805, 12.064], [9.952, 2.892, 6.705], [6.951, 3.549, 5.207], [3.434, 4.455, 7.115], [9.718, 8.455, 5.59], [8.378, 7.651, 6.125], [3.949, 2.203, 11.002], [4.063, 10.357, 9.912], [3.227, 8.516, 6.596], [0.478, 1.733, 10.843], [0.527, 5.975, 11.733], [4.867, 8.37, 13.544], [3.613, 6.975, 6.268], [5.206, 3.328, 13.093], [4.433, 4.732, 10.849], [6.135, 9.835, 6.198], [8.961, 6.218, 10.096], [0.512, 7.299, 9.034], [9.858, 10.162, 11.968], [0.296, 9.447, 7.796], [5.799, 5.492, 6.573], [4.087, 3.523, 11.902], [1.283, 9.608, 10.197], [1.325, 0.034, 20.867], [5.159, 8.788, 20.388], [7.449, 3.988, 14.78], [-0.044, 0.038, 22.34], [2.848, 3.507, 15.372], [9.162, 1.784, 21.967], [1.324, 7.034, 20.866], [9.162, 8.782, 21.97], [9.855, 6.881, 14.734], [6.874, 0.41, 14.894], [9.196, 6.935, 18.234], [9.376, 9.662, 15.165], [5.205, 7.037, 22.346], [5.373, 4.448, 15.117], [8.016, 0.034, 22.396], [5.16, 5.486, 18.194], [2.436, 1.784, 20.583], [10.234, 5.256, 18.251], [3.946, 7.202, 18.316], [8.432, 1.633, 16.69], [-0.043, 7.037, 22.34], [8.016, 3.534, 22.394], [3.909, 8.783, 21.971], [6.573, 7.034, 20.872], [1.364, 1.971, 13.943], [-0.091, 5.29, 20.383], [3.783, 9.231, 14.918], [7.684, 1.784, 20.584], [6.394, 7.034, 18.777], [0.809, 2.121, 16.737], [7.676, 3.558, 16.971], [1.324, 3.534, 20.866], [2.473, 6.856, 17.01], [8.016, 7.033, 22.397], [5.205, 0.036, 22.345], [7.685, 5.285, 20.583], [1.84, 10.108, 14.83], [5.046, 1.994, 18.183], [7.687, 8.783, 20.584], [5.205, 3.536, 22.346], [3.908, 5.284, 21.972], [9.272, 4.762, 16.507], [1.168, 3.418, 18.772], [3.909, 1.783, 21.973], [5.462, 8.743, 18.215], [2.55, 7.647, 15.135], [-0.09, 8.788, 20.384], [5.158, 5.289, 20.389], [1.204, 6.948, 18.755], [-0.044, 3.535, 22.338], [2.764, 3.535, 22.394], [9.047, 10.205, 17.948], [0.968, 0.057, 18.741], [10.044, 1.556, 18.271], [6.35, 3.546, 18.719], [6.574, 0.033, 20.873], [4.117, 9.361, 16.823], [9.092, 3.414, 18.525], [5.966, 0.196, 18.653], [2.764, 0.034, 22.395], [0.544, 8.396, 14.665], [-0.091, 1.789, 20.381], [2.438, 8.784, 20.58], [5.683, 2.689, 16.393], [9.161, 5.284, 21.968], [6.573, 3.534, 20.872], [5.158, 1.789, 20.388], [9.269, 5.05, 14.526], [0.916, 8.418, 16.725], [2.763, 7.034, 22.393], [10.234, 8.582, 18.33], [2.436, 5.284, 20.582], [1.101, 5.492, 9.753], [7.199, 9.754, 11.679], [6.487, 5.22, 16.717], [3.051, 9.53, 11.08], [1.397, 8.14, 12.787], [7.998, 10.333, 16.093], [1.469, 5.068, 16.976], [6.898, 4.416, 12.793], [4.104, 5.616, 16.333], [6.976, 8.995, 16.781], [3.225, 6.331, 12.907], [2.236, 3.204, 17.211], [3.738, 3.786, 18.263], [5.677, 1.333, 13.63], [2.159, -0.057, 17.24], [5.82, 9.854, 10.542], [3.194, 1.577, 17.428]]}, "run_times": ["melt and quench of 2 cells with the learned potential PET-MAD, 64 runs (161 atoms): 2,930 to 5,419 s each on 4 vCPUs (AMD EPYC, Intel Xeon).", "r²SCAN relaxation, 127 runs (161 atoms): 95 to 744 s each on 16 vCPUs (AMD EPYC, Intel Xeon).", "HSE06 single point, 4 runs (161 atoms): 447 to 603 s each on 16 vCPUs (AMD EPYC, Intel Xeon)."]}